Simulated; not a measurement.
{"formula": "Ni3Ir2Pt2", "space_group": "C2/m", "property": "magnetic moments under pressure", "method": {"name": "r²SCAN, from cells of slightly less and more volume with the shape and atoms relaxed, at 0 K", "program": "dft", "known_error": "In our tests of r²SCAN on three strongly magnetic metals, the net moment's fall with pressure was within 12% of the measured one in two of them, but three times too small in YFe₂, and in 29 crystals whose d ln m/d ln V was 1 or more, another meta-GGA found no magnetic order in half, and typically differed by a factor of two in the rest."}, "notes": ["The values leave out spin–orbit coupling.", "The remaining notes are on the crystal's structure and ground state.", "r²SCAN can give a metal moments that are too large, or that the real one lacks, and can choose the wrong order."], "structure": {"cell": {"a": 8.446, "b": 3.761, "c": 5.882, "beta": 98.62}, "sites": [["Ni", "2a", 0, 0, 0], ["Ni", "4i", 0.2885, 0, 0.8564], ["Ir", "4i", 0.1435, 0, 0.4293], ["Pt", "4i", 0.4244, 0, 0.2663]], "relaxed_in": "r²SCAN", "starting_structure": "a calculated one from the Alexandria database"}, "values": {"log_moment_slope_with_log_volume": 2.74, "hydrostatic_bulk_modulus_GPa": 250}, "ground_state": {"method": "r²SCAN", "program": "dft", "energy_above_hull_meV_per_atom": 83, "magnetic_order": "ferromagnetic"}, "notes_on_the_results": {"notes": ["With 2% less and more volume (steps of 0.02 in ln V), and the shape and atoms relaxed, in the same magnetic order, the pressure changes by +5.20 and −4.78 GPa, which is a bulk modulus of 250 GPa. Each 1% of volume changes a by 0.28%, b by 0.31% and c by 0.45%, and the angles too.", "The integral of the spin density's size, which is 0.67 μB per atom, changes by −6.23% when squeezed and by +4.75% when stretched, so d ln m/d ln V is 2.74. The net moment changes by −0.253 and +0.190 μB per formula unit."]}, "run_times": {"this_property": ["r²SCAN relaxation in a fixed cell, 9 runs (7 atoms, 980 k-points, spin-polarised): from 22 s (2 steps) to 84 s (4 steps) on 16 vCPUs, summing to 8.2 min."]}}